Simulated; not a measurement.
{"formula": "YMgNiZn", "space_group": "F-43m", "property": "plasma frequency and Fermi velocity", "method": {"name": "r²SCAN", "program": "The DFT code and BoltzTraP2 26.3.1", "known_error": "In our tests on 28 metals, its plasma frequencies missed the measured ones by 13% in the median and were mostly too high, most of all in the magnets Fe and FeSn, at 1.7 and 2.6 times the measured."}, "notes": ["BoltzTraP2 interpolated the bands from 1030 irreducible k-points. The sums over the Fermi surface are at 300 K, without spin–orbit coupling, averaged over magnetic domains. The plasma frequency is Drude's, unscreened. All electrons are taken to have one mean free path λ, which isn't calculated. Correlations that make electrons heavier are left out.", "These are the figures of the magnetic order that is given, and can change much with that order."], "caution": "The crystal's structure or ground state is in some doubt; see the notes after the results.", "values": {"plasma_frequency_eV": 3.5, "rms_fermi_velocity_1e5_m_per_s": 4.07, "resistivity_times_mean_free_path_1e-16_ohm_m2": 17.5}, "structure": {"cell": {"a": 6.619}, "sites": [["Y", "4a", 0, 0, 0], ["Mg", "4b", 0.5, 0.5, 0.5], ["Ni", "4c", 0.25, 0.25, 0.25], ["Zn", "4d", 0.75, 0.75, 0.75]], "relaxed_in": "r²SCAN", "starting_structure": "a calculated one from the Alexandria database"}, "ground_state": {"method": "r²SCAN", "program": "dft", "energy_above_hull_meV_per_atom": 99, "magnetic_order": "antiferromagnetic"}, "notes_on_the_results": {"notes": ["On their own k-mesh, these sums have 0.51 states per eV and atom at the Fermi level.", "The remaining notes are on the crystal's structure and ground state.", "Only some starts reach its moments, and DFT often gives such a metal moments that the real one lacks, so this one's may not be real."]}, "run_times": {"this_property": ["r²SCAN single point with band energies, 7 runs (8 atoms, 1,372 k-points, spin-polarised): from 19 s (bands at 58 k-points) to 76 s (bands at 320 k-points) on 16 vCPUs, summing to 5.2 min.", "BoltzTraP2, band interpolation and Boltzmann transport, 4 runs (8 atoms, 10 bands): from 7 s (396 irreducible k-points) to 11 s (1,030 irreducible k-points) on 4 vCPUs (AMD EPYC), summing to 34 s.", "Together these used 85 vCPU-minutes."]}}